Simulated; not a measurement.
{"formula": "Bi3(TeO6)(BO3)", "space_group": "P6_3", "property": "an insulator's optical gap, which is its quasiparticle gap less the exciton's binding", "method": {"name": "G₀W₀ with the Bethe–Salpeter equation, starting from the crystal as relaxed in r²SCAN", "program": "dft", "as_run": ["Optical gap by G₀W₀ and the Bethe–Salpeter equation, in the DFT code, from r²SCAN's states on its structure from r²SCAN. Spin–orbit coupling, phonons and the ions' screening are left out."], "by_quantity": ["optical gap: G₀W₀ and the Bethe–Salpeter equation, for the lowest exciton, which may be dark or indirect; estimated for the indirect exciton, with the direct one at 4.39 eV"], "in_general": "The lowest singlet exciton's binding energy is taken off G₀W₀'s gap from r²SCAN, which copper can make 1 eV too low. Spin–orbit coupling, phonons and the ions' screening are left out. The result missed 45 measured optical gaps above 3 eV by 0.4 eV on average, against HSE06's 0.8. It was 0.3 eV too high in d⁰ and f⁰ oxides under 5 eV, probably partly because our basis is incomplete, and averaged 0.3 too low above 5 eV. The DFT code calculates the quasiparticle levels and solves the equation. Our own scripts extrapolate both in k-points and basis, subtract the binding from the gap, and use the Wannier–Mott formula for an exciton that is too wide.", "caveats": ["No parameter was fitted to measurement, but r²SCAN is G₀W₀'s usual start here because it came nearest to measured gaps in tests, which may have included this crystal."]}, "notes": ["Optical gap by G₀W₀ and the Bethe–Salpeter equation, in the DFT code, from r²SCAN's states on its structure from r²SCAN. Spin–orbit coupling, phonons and the ions' screening are left out."], "structure": {"cell": {"a": 8.798, "c": 5.87}, "sites": [["Bi", "6c", 0.0491, 0.3466, 0], ["B", "2a", 0, 0, 0.1851], ["Te", "2b", "1/3", "2/3", 0.5275], ["O", "6c", 0.079, 0.1799, 0.6798], ["O", "6c", 0.1249, 0.5842, 0.7161], ["O", "6c", 0.2141, 0.7538, 0.3395]], "relaxed_in": "r²SCAN", "starting_structure": "a measured one from the Crystallography Open Database"}, "values": {"optical_gap_by_G₀W₀_and_the_Bethe–Salpeter_equation_in_eV": "4.25 (estimated for the indirect exciton, with the direct one at 4.39 eV)", "energy_of_the_lowest_direct_exciton_by_G₀W₀_and_the_Bethe–Salpeter_equation_in_eV": 4.39, "excess_of_the_least_direct_gap_over_the_band_gap_by_G₀W₀_before_the_exciton_in_eV": 0.13, "binding_energy_of_the_exciton_that_the_optical_gap_counts_in_eV": 0.25, "band_gap_by_G₀W₀_before_the_exciton_in_eV": 4.5, "is_found_to_have_a_dark_or_weak_lowest_exciton_with_no_bright_line_within_0.4_eV_(counted_as_no_if_its_brightness_isn't_calculated)": false}, "notes_on_the_results": {"notes": ["Band gap by G₀W₀: 4.50 eV, indirect, from a point near k = (0, 0, 0.19) to Γ. At their nearest, the two edges' k-points lie 0.20 Å⁻¹ apart. The least direct gap is 4.64 eV, at a point near k = (0, 0, 0.1). Here k is in the reciprocal axes of the conventional cell.", "On r²SCAN's bands, all moved by one shift, the equation binds the lowest singlet exciton by 0.27 eV below the least direct gap, with an electronic permittivity of 4.34 in the random-phase approximation, after numerical corrections to the 0.29 and 0.27 eV that meshes of 45 and 96 k-points give. On G₀W₀'s own levels, by a run on a coarse mesh, that becomes 0.25 eV.", "The lowest singlet (2 states alike) is bright.", "Optical gap: 4.25 eV, with a numerical error of about 0.10 eV. That is an estimate of the indirect exciton's energy. Only the direct exciton is calculated, which lies at 4.39 eV, and the indirect one is taken to be bound as strongly. Light makes an indirect exciton only with a phonon, so absorption begins weakly.", "Spin–orbit coupling narrows r²SCAN's gap by 0.45 eV, which isn't included."], "on_the_method": {"caveats": ["Optical gap: 4.25 eV, with a numerical error of about 0.10 eV. That is an estimate of the indirect exciton's energy."], "uncertainty_of_the_calculation": {"optical gap": "0.1 eV"}}}, "run_times": {"this_calculation": ["G₀W₀@r²SCAN quasiparticle energies with their ground state, 3 runs (28 atoms): from 46 s (2×2×2 k-mesh, 1,012 bands, 100 eV screening cutoff) to 55 s (2 k-points, 1,103 bands, 105 eV screening cutoff) on 4 vCPUs (Intel Xeon), summing to 2.5 min.", "G₀W₀@r²SCAN quasiparticle energies with their ground state, 2 runs (28 atoms): 50 s (16 k-points, 1,012 bands, 100 eV screening cutoff) and 67 s (2 k-points, 2,036 bands, 165 eV screening cutoff) on 16 vCPUs.", "G₀W₀@r²SCAN quasiparticle energies with their ground state (28 atoms, 2 k-points, 3,888 bands, 260 eV screening cutoff): 81 s on 60 vCPUs (AMD EPYC).", "r²SCAN single point with band energies, 2 runs (28 atoms, 36 k-points): 14 s (bands at 2 k-points) and 34 s (bands at 5 k-points) on 4 vCPUs.", "r²SCAN single point with band energies, 3 runs (28 atoms, 175 k-points): from 11 s (bands at 1 k-point) to 32 s (bands at 9 k-points) on 16 vCPUs, summing to 70 s.", "r²SCAN DFPT permittivity and Born charges with their ground state (28 atoms, 45 k-points, 96-point k-mesh for the field's response in a reduced basis): 3.0 min on 16 vCPUs (AMD EPYC).", "BSE@r²SCAN singlet and triplet excitons with their ground state and RPA screening, 4 runs (28 atoms, 18 valence and 7 conduction bands, 316 empty bands in the screening, 50 eV screening cutoff): from 2.6 min (36 k-points) to 7.3 min (96 k-points) on 16 vCPUs, summing to 18 min.", "BSE@r²SCAN singlet and triplet excitons with their ground state and RPA screening (28 atoms, 36 k-points, 47 valence and 23 conduction bands, 1,031 empty bands in the screening, 110 eV screening cutoff): 8.2 min on 32 vCPUs (AMD EPYC).", "BSE@G₀W₀@r²SCAN singlet exciton with its quasiparticle energies and ground state (28 atoms, 45 k-points, 18 valence and 7 conduction bands, 894 empty bands in the screening, 100 eV screening cutoff): 28 min on 16 vCPUs (AMD EPYC).", "r²SCAN+SOC single point with band energies (28 atoms, 36 k-points, with a search for the band edges over many further k-points): 43 s on 16 vCPUs (Intel Xeon).", "Together these used 20 vCPU-hours."]}}